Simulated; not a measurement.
{"formula": "Na2Cu2CrTe4", "space_group": "C2/m", "property": "orbital make-up of the electronic states", "method": {"name": "r²SCAN, with Löwdin's projections of the states", "program": "our DFT code", "known_error": "In our tests on 61 crystals, our DFT code and VASP agreed within 0.05 eV on a centre and 1 point on a share nine times in ten, but another choice of orbitals often changes a share by 10 to 60% of itself, and typically moves a centre by 0.1 eV, or by 0.3 for an early metal's d and 0.7 for a metal's p."}, "notes": ["Our DFT code projects the states on free atoms' orbitals, made orthogonal by Löwdin's method, and our own script averages over energy, so counts and shares are approximate.", "A shell's centre is the mean energy of the middle 80% of its filled states, over all its element's atoms, and its marks are the means around their 10% and 90% points. Its count includes its share of the bonds, so a formally empty shell has one too.", "Energies are from the Fermi level, and states are counted down to −12 eV, or −17 for Cr 3d, Te 5s and Te 5p. A shell may have gaps between its marks, so its centre is a mean and needn't be a level. Weight in a distant band can pull a mark far out, and the centre too.", "Densities of states are of both spins, and are converged to about 5%, except beside narrow peaks and in dips. Those at the Fermi level are averaged over about 0.1 eV, so beside a steep edge they take in its tail.", "The rest of the states lies in shells that aren't named, such as most elements' outer s, or in no orbital, as between the atoms. Most metals' empty p shells aren't projected on, so their neighbours' counts and shares take in part of that weight.", "These states are calculated without spin–orbit coupling, which would split Te 5p.", "The remaining notes are on the crystal's structure and ground state.", "r²SCAN can give a metal moments that are too large, or that the real one lacks, and can choose the wrong order."], "caution": "The crystal's structure or ground state is in some doubt; see the notes after the results.", "structure": {"cell": {"a": 15.287, "b": 4.017, "c": 7.831, "beta": 113.08}, "sites": [["Na", "4i", 0.1312, 0, 0.5687], ["Cu", "4i", 0.3066, 0, 0.0133], ["Cr", "2a", 0, 0, 0], ["Te", "4i", 0.1977, 0, 0.2008], ["Te", "4i", 0.4874, 0, 0.2349]], "relaxed_in": "r²SCAN", "starting_structure": "a calculated one from the Alexandria database"}, "values": {"filled_shells": {"Cu 3d": {"electrons_per_atom": 9.8, "centre_eV": -2.54, "lower_mark_eV": -3.7, "upper_mark_eV": -1.2}, "Cr 3d": {"electrons_per_atom": 4.8, "centre_eV": -2.13, "lower_mark_eV": -3.9, "upper_mark_eV": -1.1}, "Te 5s": {"electrons_per_atom": 1.8, "centre_eV": -11.16, "lower_mark_eV": -11.9, "upper_mark_eV": -8.3}, "Te 5p": {"electrons_per_atom": 4.8, "centre_eV": -2.68, "lower_mark_eV": -4.7, "upper_mark_eV": -0.6}}, "states_at_the_fermi_level_per_eV_per_atom": 0.28, "mean_states_per_eV_per_atom_in_ranges_from_the_fermi_level": {"−1.5 to 0 eV": 0.74, "−0.3 to 0 eV": 0.35, "0 to 0.3 eV": 0.22, "0 to 1.5 eV": 0.21}, "shares_at_the_fermi_level_percent": {"Te 5p": 73, "Cu 3d": 19, "Cr 3d": 3, "Te 5s": 1, "the rest": 5}, "states_at_the_fermi_level_per_eV_per_atom_of_its_element": {"Cu 3d": 0.24, "Cr 3d": 0.081, "Te 5s": 0.004, "Te 5p": 0.46}}, "ground_state": {"method": "r²SCAN", "program": "our DFT code", "energy_above_hull_meV_per_atom": 28, "magnetic_order": "antiferromagnetic", "kind_of_order_is_decided_in_this_method": false}, "notes_on_the_results": {"notes": ["Within 1.5 eV of the Fermi level the density of states, per eV and atom and averaged over about 0.1 eV, is highest (1.06) at the lower end of that range. Within 1.5 eV of the Fermi level it is lowest (0.086) at +0.70 eV.", "The remaining notes are on the crystal's structure and ground state.", "The magnetic order is undecided, since the lowest states are too close to rank with confidence."]}, "run_times": {"this_property": ["Our DFT code, r²SCAN single point with density of states (36 atoms, 81 k-points, 400-point k-mesh for the density of states, spin-polarised): 8.2 min on 16 vCPUs (AMD EPYC)."]}}